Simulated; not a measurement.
{"material": "amorphous Sb₂₂Te₄₀Se₃₈", "nominal_atomic_percent": {"Sb": 22.0, "Se": 38.0, "Te": 40.0}, "how_its_cells_were_made": "A learned potential (a NEP) cooled 6 melts of about 100 atoms (starting temperature 1200 K) at 0.7 K/ps, under 0.3 GPa, and another, PET-MAD, annealed them. VASP, in r²SCAN+rVV10 without spin, then relaxed each glass's atoms and volume at 0 K. The melts were cooled under a load, which was chosen to bring six trial glasses near their measured densities. So fast a quench leaves more disorder than a real glass has, and the composition may really crystallise or unmix.", "cell": "Number 2 of 6. One cell's values scatter about the glass's.", "atoms_in_the_cell": {"Sb": 22, "Se": 38, "Te": 40}, "structure": {"method": "A learned potential's quench, last relaxed in r²SCAN+rVV10 by our DFT code.", "cubic_cell_side_angstrom": 14.904, "positions_angstrom": {"Sb": [[12.98, 11.77, 13.56], [3.91, 2.77, 14.17], [10.21, 13.96, 3.43], [11.35, 0.07, 6.37], [5.8, 10.76, 14.51], [1.8, 13.55, 5.56], [14.02, 13.31, 1.73], [10.89, 9.31, 11.55], [10.1, 9.89, 5.44], [6.8, 5.94, 12.73], [9.86, 7.27, 7.93], [7.91, 11.57, 11.39], [3.62, 0.24, 1.89], [10.7, 6.45, 14.8], [2.13, 11.97, 14.2], [13.36, 2.44, 1.45], [5.33, 3.46, 10.31], [13.97, 12.94, 8.44], [5.01, 1.47, 5.31], [2.08, 0.57, 9.13], [10.32, 13.64, 10.62], [12.91, 5.96, 6.39]], "Se": [[10.2, 8.31, 3.23], [8.99, 9.82, 9.72], [1.91, 12.52, 1.84], [4.9, 7.39, 5.48], [11.99, 12.5, 6.33], [3.6, 14.2, 7.37], [8.65, 14.17, 14.36], [2.66, 1.32, 4.17], [6.74, 3.35, 12.62], [10.38, 5.52, 6.0], [14.85, 0.03, 6.91], [5.75, 10.27, 11.96], [5.07, 13.39, 14.63], [8.82, 14.36, 6.4], [3.47, 9.66, 14.65], [9.57, 10.59, 13.33], [11.85, 8.84, 7.21], [11.93, 0.14, 9.04], [11.24, 13.47, 1.06], [0.17, 10.23, 13.88], [5.93, 14.21, 3.79], [6.77, 5.76, 9.75], [13.4, 3.42, 5.75], [8.62, 0.83, 10.83], [14.22, 11.11, 4.73], [0.84, 13.63, 10.42], [11.59, 4.07, 14.44], [14.26, 0.51, 3.15], [12.67, 11.49, 10.99], [12.66, 7.86, 13.74], [8.1, 8.53, 6.38], [8.42, 0.85, 2.98], [6.33, 8.57, 2.9], [0.71, 8.48, 9.78], [5.6, 1.98, 1.3], [1.23, 3.26, 8.6], [1.87, 1.64, 0.44], [2.15, 9.88, 10.99]], "Te": [[10.45, 0.48, 13.0], [11.33, 3.15, 3.26], [1.03, 3.69, 6.14], [7.57, 8.38, 0.59], [14.18, 4.11, 13.01], [6.31, 5.25, 6.14], [1.86, 3.65, 11.81], [8.56, 11.67, 3.09], [3.07, 11.52, 9.27], [0.96, 11.08, 6.95], [13.72, 8.66, 1.23], [13.34, 2.06, 11.4], [6.54, 14.35, 12.72], [6.54, 12.44, 8.62], [7.44, 5.59, 0.71], [9.24, 12.13, 7.77], [5.2, 10.02, 8.13], [3.2, 6.05, 11.43], [0.9, 7.45, 5.1], [4.11, 4.02, 7.37], [5.01, 12.12, 5.02], [1.0, 9.73, 3.4], [1.16, 5.98, 0.29], [5.87, 3.61, 3.57], [9.09, 4.4, 9.7], [12.42, 6.79, 2.85], [3.86, 5.44, 0.38], [14.52, 14.15, 13.92], [9.56, 6.51, 12.15], [6.74, 1.37, 8.79], [12.0, 3.32, 9.27], [4.09, 0.65, 11.16], [2.47, 6.81, 8.86], [10.98, 10.62, 2.0], [4.55, 10.42, 2.8], [8.56, 3.0, 7.34], [9.61, 2.33, 1.24], [14.9, 4.68, 2.46], [12.93, 5.92, 9.3], [3.13, 6.32, 3.99]]}}, "density": {"method": "The volume that VASP's r²SCAN+rVV10 gave after the learned potential's quench.", "known_error": "It was about 4% under the measured density in 32 chalcogenide glasses and films.", "g_per_cm3": 5.41}, "thermal_conductivity": {"method": "Calculated by the harmonic theory of Allen and Feldman, in r²SCAN+rVV10 without spin, by our plane-wave PAW DFT code. That relaxed the cell's atoms again at its volume, to 0.003 eV/Å, and found its force constants by perturbation theory, at 300 eV and Γ. They were interpolated to 4×4×4 wavevectors. The long-ranged forces of the Born charges are left out in this cell, where the filled and empty levels at that k-point, which may be a defect's, lie within 0.5 eV, and the levels there are smeared by 0.05 eV. A mode's diffusivity sums its couplings to the others by the heat flux, and we gave that sum's delta function a Gaussian's standard deviation of 0.3 meV, which is four spacings of the lower half of the modes. The modes have Bose–Einstein statistics, and the structure is frozen at every temperature. Anharmonicity, the long free paths of sound waves, any electrons' heat and a film's interfaces are left out.", "known_error": "It usually reads low, and it failed its check on changes. For about 35 chalcogenide glasses and films at room temperature, it gave a median of about 0.75 of the measured value, and 0.6 to 1.15 for eight in ten. Most bulk selenides read about 0.7, as did Ge₂Sb₂Te₅, the best-measured film, while one laboratory's films and two Te-rich glasses mostly read high. It followed the changes among bulk Ge–Ga–Se glasses, but among like tellurides it did worse than assuming none. Other temperatures are unchecked, and many such glasses soften or crystallise below 600 K.", "at_300_k_w_per_m_k": 0.154, "along_x_y_and_z_at_300_k_w_per_m_k": [0.165, 0.146, 0.151], "by_temperature_w_per_m_k": {"100 K": 0.143, "150 K": 0.149, "200 K": 0.152, "250 K": 0.153, "300 K": 0.154, "400 K": 0.155, "500 K": 0.155, "600 K": 0.155}}, "run_times": ["r²SCAN+rVV10 relaxation, perturbation theory and Allen–Feldman sums in our DFT code (100 atoms): 2,800 s on 16 vCPUs (AMD EPYC)."]}